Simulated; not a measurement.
{"step": "a step that breaks Zr2–F251, Zr8–F251, O88–Al124, O118–H252 and Al134–O232 and forms O88–H252, Al133–F251 and Al134–F251, which the search gave in place of Al–O + HF → Al–F + H–O", "site": "one of the stack's own Al–O bonds", "place": "1.0 Å into the amorphous Al₂O₃ from interface 1, amorphous ZrO₂ under amorphous Al₂O₃", "stack": "amorphous ZrO₂ on amorphous Al₂O₃", "model": "The clean cell has 250 atoms and is 11.0 × 11.0 Å in the plane. It repeats 12 Å of amorphous ZrO₂ and 11 Å of amorphous Al₂O₃, with no vacuum. The periodic stack has 12 Å of amorphous ZrO₂ and 11 Å of amorphous Al₂O₃, with two abrupt interfaces and no hydrogen. Both glasses were melted and quenched together, with walls to keep their cations from mixing, on the learned potential NEP89, and then annealed on the learned potential PET-MAD, while a restraint kept the layers from polarising along the normal. This one was chosen from 8 that r²SCAN relaxed, by their energies, gaps, built-in fields and odd coordinations. It was made with Hf, of which Zr then replaced all. r²SCAN aged it by keeping whichever of 294 local disturbances lowered it, and relaxed its atoms and its period at a fixed area. The glass rearranged a little on that replacement, with atoms moving by up to 1.3 Å. It is one model of many possible local structures.", "method": "Plane-wave PAW DFT in our DFT code, with waves that fade out about a cutoff of 510 eV and end at 561, the one k-point (¼, ¼, ¼) and 0.01 eV of Gaussian smearing. A model of springs sketched routes for this step, with its possible partners and the sides from which they meet. PET-MAD and another learned potential followed those, and proposed 2 routes. The meta-GGA r²SCAN took a single point at each one's top, and relaxed the ends of each, with all atoms free in a fixed lattice. It ran a climbing-image nudged elastic band of five inner images on 1 of them. The screened hybrid HSE06 then relaxed that route's ends and band again. The values in the double range-separated hybrid HISS are single points on HSE06's structures. The values in r²SCAN+rVV10 and the GGA RPBE are single points on r²SCAN's structures. The periodic images of each stage's fitted dipole are removed by this study's own model of layered dielectrics. Every functional's start, top and end were solved with a search for lower electronic states. This is one step at one site of one model, and another mechanism can be lower. The energies have no vibrations, tunnelling or temperature.", "known_errors": "Against 10 measured activation energies of H₂'s reaction with dangling bonds and of the H's loss, with zero-point terms, HSE06 was 0.35 eV off on average (16% of their size). That missed our marks, but beat predicting no change between like cases. The others' mean misses were: HISS 0.36 eV (17%), r²SCAN 0.39 eV (18%). At the Si and Ge of a channel, its barriers counted from H₂ in the gas were on average 0.33 eV too low (21%), and its energies to free an H atom 0.48 eV too high (18%). Some of the measured barriers count from H₂ dissolved in the oxide, which could move that first error by 0.1 eV (6%) either way. Those are all in Si, SiGe, SiC or SiO₂, and no other material's, passivant's or step's energy was checked. In 162 cases drawn at random, a wider search from another seed found a top over 0.1 eV lower in r²SCAN for 11, by up to 1.05 eV (65% of its barrier). In 124 cases, VASP's r²SCAN barrier on the same structures differed by 0.01 eV on average (0.9%).", "notes": ["The path was begun for the named step, so a more direct one between these ends can be much lower.", "In HSE06 and r²SCAN the step between the relaxed ends differs from its name, as O118–H252 also breaks and F251–H252 is parted at both ends.", "In HSE06 and r²SCAN no part of the molecule ends on the bond's own Al124.", "In HSE06 and r²SCAN the program warned that an end may lie above its minimum, which would make the barrier from it too low."], "conventions": "The reaction energy is the end's less the start's. Each is this route's own local minimum, with the reactants or the products side by side, and their lowest form can lie well under it. Atoms keep their numbers in the clean stack, but for added ones and the site's own H, which follow those, and z runs across the layers. Each near atom is given in one periodic image, so a bond may cross the cell's edge. An IAO charge is an atom's charge in our DFT code's intrinsic atomic orbitals.", "bonds_in_HSE06": {"broken": ["Zr2–F251", "Zr8–F251", "O88–Al124", "O118–H252", "Al134–O232"], "formed": ["O88–H252", "Al133–F251", "Al134–F251"]}, "barrier_eV": {"HSE06": 1.32, "HISS": 1.34, "r²SCAN": 1.42, "r²SCAN+rVV10": 1.44, "RPBE": 1.54}, "reverse_barrier_eV": {"HSE06": 1.55, "HISS": 1.61, "r²SCAN": 1.59, "r²SCAN+rVV10": 1.59, "RPBE": 1.59}, "reaction_energy_eV": {"HSE06": -0.23, "HISS": -0.27, "r²SCAN": -0.17, "r²SCAN+rVV10": -0.15, "RPBE": -0.05}, "eV over the neutral site alone and HF in the gas": {"start": {"HSE06": -0.05, "HISS": -0.21, "r²SCAN": -0.32, "r²SCAN+rVV10": -0.53, "RPBE": 0.62}, "top": {"HSE06": 1.27, "HISS": 1.13, "r²SCAN": 1.1, "r²SCAN+rVV10": 0.91, "RPBE": 2.16}, "end": {"HSE06": -0.28, "HISS": -0.48, "r²SCAN": -0.48, "r²SCAN+rVV10": -0.67, "RPBE": 0.56}}, "agreement_of_the_functionals": {"spread_of_the_barrier": "0.22 eV, or 17% of HSE06's barrier", "all_give_the_reaction_energy_one_sign": true}, "paths": {"HSE06": {"distance_along_it_angstrom": [0.0, 1.91, 3.93, 6.07, 8.31, 11.24, 13.93], "uncorrected_energy_eV": [0.0, 0.06, 0.18, 0.71, 1.33, 0.63, -0.23], "lengths_angstrom": {"Zr2–F251": [2.36, 2.3, 2.4, 3.2, 3.96, 4.77, 5.41], "Zr8–F251": [2.19, 2.13, 2.15, 3.03, 4.44, 5.96, 7.28], "O88–Al124": [2.1, 2.57, 2.84, 2.66, 3.08, 2.37, 2.81], "O88–H252": [2.58, 0.97, 0.96, 0.97, 0.97, 0.96, 0.97], "O118–H252": [1.0, 2.12, 3.36, 4.03, 3.82, 3.66, 3.5], "Al124–F251": [4.59, 4.72, 4.76, 4.23, 2.96, 1.89, 3.3], "Al133–F251": [6.36, 6.38, 6.39, 5.87, 4.43, 2.8, 1.93], "Al134–O232": [1.94, 2.0, 2.05, 2.45, 2.92, 3.92, 2.74], "Al134–F251": [3.52, 3.52, 3.49, 3.1, 2.01, 1.71, 1.77], "F251–H252": [1.4, 2.33, 3.48, 3.34, 2.79, 3.2, 4.73]}}, "r²SCAN": {"distance_along_it_angstrom": [0.0, 2.15, 4.35, 6.4, 8.63, 11.43, 14.04], "uncorrected_energy_eV": [0.0, 0.12, -0.03, 0.9, 1.44, 0.69, -0.16], "lengths_angstrom": {"Zr2–F251": [2.34, 2.33, 2.41, 3.2, 4.01, 4.78, 5.43], "Zr8–F251": [2.2, 2.16, 2.17, 3.13, 4.5, 5.98, 7.31], "O88–Al124": [2.09, 2.43, 2.69, 2.67, 3.11, 2.26, 2.81], "O88–H252": [2.58, 0.97, 0.97, 0.97, 0.97, 0.97, 0.97], "O118–H252": [1.0, 2.3, 3.54, 4.02, 3.77, 3.54, 3.51], "Al124–F251": [4.6, 4.64, 4.67, 4.21, 2.86, 1.92, 3.31], "Al133–F251": [6.35, 6.34, 6.35, 5.83, 4.39, 2.8, 1.93], "Al134–O232": [1.94, 2.02, 2.0, 2.47, 2.88, 3.91, 2.7], "Al134–F251": [3.52, 3.51, 3.49, 3.07, 1.99, 1.7, 1.77], "F251–H252": [1.4, 2.55, 3.51, 3.34, 2.73, 3.26, 4.78]}}}, "hydrogen's_vibrations_in_r²SCAN": {"moving_atoms_with_all_others_held": ["H252"], "harmonic_modes_per_cm": {"start": [942, 1059, 2908], "top": [817, 864, 3530], "end": [507, 1010, 3564]}, "note": "The top's unstable mode needs atoms that are held here, so it isn't among these, and the top's zero-point term keeps a mode too many.", "zero_point_energy_to_add_eV": {"barrier": {"H": 0.019, "D": 0.013}, "reverse_barrier": {"H": 0.008, "D": 0.006}, "reaction_energy": {"H": 0.011, "D": 0.008}}}, "rates": {"about": "Estimates as (kT/h) exp(−barrier/kT), with any zero-point term above, and with no entropy or tunnelling. They are for atoms that already lie as at that end, so the supply of a reactant isn't in them. A barrier under 0.15 eV has none, nor has a path with no top between its ends, or an end that is held or that lies over a dip. The isotope ratio is from the harmonic partition functions of the modes above. An error of 0.1 eV is a factor of 18 at 125 °C, and of 6 at 400 °C.", "forward at 125 °C": {"log10_per_second": {"HSE06": -4.0, "HISS": -4.3, "r²SCAN": -5.3, "r²SCAN+rVV10": -5.5, "RPBE": -6.8}, "spread_in_decades": 2.8, "rate_over_that_with_D_for_every_moving_H": 0.8}, "forward at 400 °C": {"log10_per_second": {"HSE06": 3.1, "HISS": 3.0, "r²SCAN": 2.4, "r²SCAN+rVV10": 2.2, "RPBE": 1.5}, "spread_in_decades": 1.6, "rate_over_that_with_D_for_every_moving_H": 0.9}, "reverse at 125 °C": {"log10_per_second": {"HSE06": -6.8, "HISS": -7.6, "r²SCAN": -7.3, "r²SCAN+rVV10": -7.3, "RPBE": -7.3}, "spread_in_decades": 0.8, "rate_over_that_with_D_for_every_moving_H": 1.0}, "reverse at 400 °C": {"log10_per_second": {"HSE06": 1.5, "HISS": 1.0, "r²SCAN": 1.2, "r²SCAN+rVV10": 1.2, "RPBE": 1.2}, "spread_in_decades": 0.5, "rate_over_that_with_D_for_every_moving_H": 1.0}}, "electrons_in_HSE06": {"gap of amorphous ZrO₂, eV": 5.06, "start": {"iao_charges": {"F251": -0.49, "H252": 0.39, "O88": -0.86, "Al124": 1.32}}, "top": {"iao_charges": {"F251": -0.52, "H252": 0.36, "O88": -0.78, "Al124": 1.31}}, "end": {"iao_charges": {"F251": -0.5, "H252": 0.37, "O88": -0.76, "Al124": 1.3}}}, "ends_in_HSE06": {"start": [{"atom": "F251", "bonds_angstrom": {"Zr8": 2.185, "Zr2": 2.358}, "bond_angles_degrees": [102.6]}, {"atom": "H252", "bonds_angstrom": {"O118": 0.997}}, {"atom": "O88", "bonds_angstrom": {"Al131": 1.79, "Zr13": 2.067, "Al124": 2.102}, "bond_angles_degrees": [88.3, 126.6, 145.1]}, {"atom": "Al124", "bonds_angstrom": {"O228": 1.769, "O220": 1.775, "O232": 1.933, "O176": 1.955, "O88": 2.102}}], "end": [{"atom": "F251", "bonds_angstrom": {"Al134": 1.767, "Al133": 1.926}, "bond_angles_degrees": [106.3]}, {"atom": "H252", "bonds_angstrom": {"O88": 0.966}}, {"atom": "O88", "bonds_angstrom": {"H252": 0.966, "Al131": 1.803, "Zr13": 2.156}, "bond_angles_degrees": [92.5, 110.7, 155.6]}, {"atom": "Al124", "bonds_angstrom": {"O232": 1.716, "O220": 1.74, "O176": 1.778, "O228": 1.809}, "bond_angles_degrees": [97.1, 98.6, 105.9, 109.4, 115.1, 126.4]}]}, "near_atoms_in_HSE06_angstrom": {"start": {"H252": [-0.75, 2.42, -2.42], "O88": [-0.2, 1.17, -0.23], "O74": [1.82, -0.56, -0.02], "O220": [0.31, -0.48, 2.16], "Al132": [-0.24, -2.01, 1.27], "Zr13": [1.26, 0.68, -1.61], "Al131": [-1.92, 1.59, 0.0], "Al124": [0.03, 1.24, 1.86], "O244": [-1.87, -1.29, 0.74], "O83": [0.62, -1.15, -2.15], "O228": [-1.73, 1.32, 1.76], "F251": [-2.09, 2.52, -2.01], "O232": [0.75, 2.97, 1.38], "O82": [-3.0, 0.61, -0.94], "O118": [0.18, 2.25, -2.73], "O95": [2.48, 0.51, 3.23], "O247": [-2.3, 3.35, 0.18], "O176": [0.07, 1.89, 3.7], "Al134": [-0.79, 4.05, 0.88], "Zr8": [-3.19, 0.97, -3.09], "Zr29": [1.18, 4.2, -2.39], "O238": [0.05, 4.47, -0.74], "O213": [-1.88, 1.93, -4.37], "O191": [-1.55, 4.06, 2.68], "Zr14": [0.16, 1.9, -4.85], "Al133": [-0.15, 4.0, 3.86], "Zr2": [-3.81, 3.91, -1.2], "O73": [1.63, 3.76, 4.12], "O226": [-4.38, 2.75, -2.9], "O206": [-0.11, -5.14, 3.62], "O48": [-2.57, 5.21, -2.09]}, "top, those over 0.1 Å from the start": {"H252": [0.0, 0.0, 0.0], "O88": [-0.54, 0.41, -0.69], "O74": [1.84, -0.39, -0.03], "Al132": [-0.34, -1.98, 1.35], "Zr13": [1.36, 0.83, -1.84], "Al131": [-1.81, 1.69, -0.09], "Al124": [0.15, 1.29, 2.18], "O244": [-2.01, -1.27, 0.91], "O83": [0.85, -1.13, -2.2], "O228": [-1.56, 1.47, 1.68], "F251": [-0.38, 2.74, -0.35], "O232": [1.13, 2.62, 1.63], "O82": [-2.94, 0.9, -1.17], "O118": [0.45, 2.52, -2.83], "O247": [-2.54, 3.39, 0.02], "O176": [0.02, 1.95, 3.84], "Al134": [-1.15, 4.22, 0.76], "Zr8": [-3.22, 0.96, -3.27], "Zr29": [1.04, 4.22, -1.88], "O238": [0.14, 4.99, -0.27], "O191": [-1.54, 4.11, 2.59], "Zr14": [0.18, 2.1, -4.85], "Zr2": [-4.01, 4.08, -1.22], "O226": [-4.29, 2.8, -2.89], "O48": [-2.64, 5.32, -2.04]}, "end, those over 0.1 Å from the start": {"H252": [0.0, 0.15, 0.01], "O88": [-0.35, 0.81, -0.61], "O220": [0.26, -0.58, 2.14], "Al132": [-0.28, -2.1, 1.26], "Zr13": [1.42, 0.72, -1.84], "Al124": [0.14, 1.16, 2.14], "O83": [0.71, -1.2, -2.19], "O228": [-1.62, 1.31, 1.76], "F251": [0.49, 4.43, 1.96], "O232": [1.04, 2.24, 1.15], "O82": [-2.92, 0.74, -1.13], "O118": [0.35, 2.27, -2.75], "O247": [-2.15, 3.25, -0.06], "Al134": [-0.89, 4.17, 0.89], "Zr8": [-3.21, 0.92, -3.23], "O191": [-1.73, 4.1, 2.69], "Al133": [-0.14, 4.13, 3.75], "O226": [-4.23, 2.74, -2.84], "O206": [-0.29, -5.03, 3.74]}}, "run_times": ["r²SCAN relaxation in our DFT code (250 atoms): 46 s on 16 vCPUs (AMD EPYC).", "r²SCAN single point with a search for lower states in our DFT code (250 atoms): 138 s on 16 vCPUs (AMD EPYC).", "sketches of the reaction's routes from a model of springs: 4 s on 2 vCPUs (AMD EPYC).", "searches for saddles and their ends with a learned potential, and not DFT (252 atoms): 38 s on one shared H100.", "r²SCAN single point in our DFT code, 2 runs (252 atoms): 42 to 182 s each on 16 vCPUs (AMD EPYC, Intel Xeon).", "r²SCAN relaxation of a reaction's end in our DFT code, 4 runs (252 atoms): 138 to 381 s each on 16 vCPUs (AMD EPYC, Intel Xeon).", "search of the reaction's routes with the learned potential PET-MAD (252 atoms): 1,334 s on 16 vCPUs (AMD EPYC).", "r²SCAN elastic band in our DFT code (252 atoms): 3,058 s on 16 vCPUs (Intel Xeon).", "r²SCAN single point with a search for lower states in our DFT code, 3 runs (252 atoms): 13 to 14 s each on one H100.", "HSE06 relaxation in our DFT code (250 atoms): 357 s on 16 vCPUs (AMD EPYC).", "HSE06 single point with a search for lower states in our DFT code (250 atoms): 613 s on 32 vCPUs (AMD EPYC).", "HSE06 relaxation of a reaction's end in our DFT code, 2 runs (252 atoms): 26 to 32 s each on one H100.", "HSE06 elastic band in our DFT code (252 atoms): 244 s on one H100.", "HSE06 single point with a search for lower states in our DFT code, 3 runs (252 atoms): 38 to 45 s each on one H100.", "HISS single point with a search for lower states in our DFT code, 3 runs (252 atoms): 61 to 71 s each on one H100.", "HISS single point with a search for lower states in our DFT code (250 atoms): 638 s on 32 vCPUs (AMD EPYC).", "RPBE single point with a search for lower states in our DFT code, 3 runs (252 atoms): 10 to 11 s each on one H100.", "RPBE single point with a search for lower states in our DFT code (250 atoms): 74 s on 16 vCPUs (AMD EPYC).", "r²SCAN+rVV10 single point with a search for lower states in our DFT code, 3 runs (252 atoms): 11 to 12 s each on one H100.", "r²SCAN+rVV10 single point with a search for lower states in our DFT code (250 atoms): 220 s on 16 vCPUs (Intel Xeon).", "r²SCAN displacements of hydrogen in our DFT code, 3 runs (252 atoms): 116 to 215 s each on 16 vCPUs (AMD EPYC, Intel Xeon)."]}